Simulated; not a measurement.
{"formula": "Na2TlIrCl8", "space_group": "P2/m", "property": "Bader charges", "method": {"name": "r²SCAN+rVV10, with Bader's analysis of the density", "program": "our DFT code", "known_error": "In our tests on over 100 crystals, our DFT code's and VASP's mean charges of an element differed by 0.01 e in the median, and by about 0.3 e at most, in perchlorates, where our DFT code's match a calculation with all the electrons."}, "notes": ["Sites are numbered by element in the order of the structure's list, and are given only where an element's atoms differ by 0.05 e or more.", "A Bader charge is not an oxidation state: in a salt it's usually smaller, and in an alloy it also counts how the atoms share the space.", "Our own script averages the atoms' charges, and gives any maximum of the density on a bond between two like atoms of a non-metal or metalloid to those atoms.", "The values leave out spin–orbit coupling."], "caution": "The crystal's structure or ground state is in some doubt; see the notes after the results.", "values": {"mean_charges_e": {"Na": 0.88, "Tl": 1.33, "Ir": 1.13, "Cl": -0.53}, "charges_of_unlike_sites_e": {"Cl1": -0.61, "Cl2": -0.58, "Cl3": -0.46}, "mean_basin_volumes_Å3": {"Na": 8.9, "Tl": 19.6, "Ir": 14.7, "Cl": 29.6}}, "structure": {"cell": {"a": 5.949, "b": 7.748, "c": 6.281, "beta": 92.81}, "sites": [["Na", "2i", 0, 0.2639, 0], ["Tl", "1g", 0.5, 0, 0.5], ["Ir", "1h", 0.5, 0.5, 0.5], ["Cl", "2m", 0.2427, 0, 0.165], ["Cl", "2n", 0.273, 0.5, 0.1828], ["Cl", "4o", 0.2775, 0.2812, 0.6376]], "relaxed_in": "r²SCAN+rVV10", "starting_structure": "a calculated one from the Alexandria database"}, "ground_state": {"method": "r²SCAN+rVV10", "program": "our DFT code", "energy_above_hull_meV_per_atom": 58, "magnetic_order": "none"}, "notes_on_the_results": {"notes": ["The remaining notes are on the crystal's structure and ground state.", "In our tests on compounds of Rh, Ir, Pd, Pt or Au with oxygen or a halogen, so narrow a gap in r²SCAN+rVV10 was typically 45 to 65% narrower than HSE06's, which may itself be too wide."]}, "run_times": {"this_property": ["Our DFT code, r²SCAN+rVV10 single point with Bader charges (12 atoms, 144 k-points): 12 s on 16 vCPUs (Intel Xeon)."]}}